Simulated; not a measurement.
{"formula": "BaSb2F12", "space_group": "P-1", "property": "band gap", "method": {"name": "HSE06, without phonons or spin–orbit coupling, but for the values that name the coupling", "program": "dft"}, "notes": ["The change that spin–orbit coupling makes to the gap is from HSE06 made self-consistent with it."], "values": {"band_gap_eV": 7.38, "gap_type": "direct", "valence_top_at": "Γ", "conduction_bottom_at": "Γ", "least_direct_gap_eV": 7.38, "band_gap_with_spin_orbit_eV": 7.39, "least_direct_gap_with_spin_orbit_eV": 7.39}, "structure": {"cell": {"a": 4.916, "b": 4.923, "c": 8.864, "alpha": 101.96, "beta": 91.98, "gamma": 96.95}, "sites": [["Ba", "1a", 0, 0, 0], ["Sb", "2i", 0.4023, 0.3105, 0.7181], ["F", "2i", 0.1253, 0.4637, 0.8501], ["F", "2i", 0.1724, 0.9656, 0.7027], ["F", "2i", 0.2405, 0.4017, 0.547], ["F", "2i", 0.3116, 0.8524, 0.3812], ["F", "2i", 0.3781, 0.336, 0.2176], ["F", "2i", 0.4593, 0.7797, 0.092]], "relaxed_in": "r²SCAN+rVV10", "starting_structure": "a calculated one from the Alexandria database"}, "ground_state": {"method": "r²SCAN+rVV10", "program": "dft", "energy_above_hull_meV_per_atom": 0, "band_gap_eV": 5.88, "band_gap_with_spin_orbit_eV": 5.88, "magnetic_order": "none"}, "notes_on_the_results": {"notes": ["The remaining notes are on the crystal's structure and ground state.", "The crystal's relaxation began in space group P1 with 15 atoms in the primitive cell, and ended within 0.03 Å of the higher symmetry of space group P-1."], "on_the_method": {"known_error": "In our tests on 19 halides to which it gave over 6 eV, HSE06 was 2 eV narrower than the measured gap on average."}}, "run_times": {"this_property": ["HSE06 single point with band energies (15 atoms, 24 k-points, bands at 6 k-points): 20 s on 16 vCPUs (AMD EPYC).", "HSE06 single point (15 atoms, 24 k-points): 13 s on 16 vCPUs (AMD EPYC).", "HSE06+SOC single point (15 atoms, 24 k-points): 1.8 min on 16 vCPUs (AMD EPYC).", "Together these used 38 vCPU-minutes."]}}